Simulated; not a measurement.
{"formula": "Na2ZrGeS5", "space_group": "Cmc2_1", "property": "orbital make-up of the electronic states", "method": {"name": "r²SCAN, with Löwdin's projections of the states", "program": "our DFT code", "known_error": "In our tests on 61 crystals, our DFT code and VASP agreed within 0.05 eV on a centre and 1 point on a share nine times in ten, but another choice of orbitals often changes a share by 10 to 60% of itself, and typically moves a centre by 0.1 eV, or by 0.3 for an early metal's d and 0.7 for a metal's p."}, "notes": ["Our DFT code projects the states on free atoms' orbitals, made orthogonal by Löwdin's method, and our own script averages over energy, so counts and shares are approximate.", "A shell's centre is the mean energy of the middle 80% of its filled states, over all its element's atoms, and its marks are the means around their 10% and 90% points. Its count includes its share of the bonds, so a formally empty shell has one too.", "Energies are from the valence-band top, and states are counted down to −17 eV. A shell may have gaps between its marks, so its centre is a mean and needn't be a level. Weight in a distant band can pull a mark far out, and the centre too.", "The shares of the highest filled and the lowest empty state are means over any states that are degenerate with them. Those within 0.3 eV can differ, since a flatter band nearby can outweigh that state.", "The rest of the states lies in shells that aren't named, such as most elements' outer s, or in no orbital, as between the atoms. Most metals' empty p shells aren't projected on, so their neighbours' counts and shares take in part of that weight.", "The remaining notes are on the crystal's structure and ground state.", "The gap in r²SCAN is typically 20 to 30% too narrow, by our tests."], "structure": {"cell": {"a": 3.689, "b": 17.5, "c": 12.657}, "sites": [["Na", "4a", 0, 0.1002, 0], ["Na", "4a", 0, 0.1224, 0.3294], ["Zr", "4a", 0, 0.2221, 0.6125], ["Ge", "4a", 0, 0.4333, 0.2386], ["S", "4a", 0, 0.0523, 0.6278], ["S", "4a", 0, 0.2926, 0.981], ["S", "4a", 0, 0.3075, 0.2613], ["S", "4a", 0, 0.3526, 0.6546], ["S", "4a", 0, 0.4963, 0.3818]], "relaxed_in": "r²SCAN", "starting_structure": "a calculated one from the Alexandria database"}, "values": {"filled_shells": {"Zr 4d": {"electrons_per_atom": 2.6, "centre_eV": null, "lower_mark_eV": null, "upper_mark_eV": -1.0}, "Ge 4s": {"electrons_per_atom": 1.2, "centre_eV": -10.04, "lower_mark_eV": -14.5, "upper_mark_eV": -6.5}, "Ge 4p": {"electrons_per_atom": 2.2, "centre_eV": null, "lower_mark_eV": null, "upper_mark_eV": -2.7}, "S 3p": {"electrons_per_atom": 4.7, "centre_eV": -2.04, "lower_mark_eV": -4.4, "upper_mark_eV": -0.6}}, "shares_within_0.3_eV_of_the_valence_band_top_percent": {"S 3p": 90, "Zr 4d": 8, "Ge 4p": 1, "the rest": 1}, "shares_within_0.3_eV_of_the_conduction_band_bottom_percent": {"S 3p": 38, "Ge 4s": 26, "Ge 4p": 18, "Zr 4d": 3, "the rest": 15}, "shares_of_the_highest_filled_state_percent": {"S 3p": 92, "Zr 4d": 6, "Ge 4p": 1, "the rest": 1}, "shares_of_the_lowest_empty_state_percent": {"S 3p": 36, "Ge 4s": 25, "Ge 4p": 18, "Zr 4d": 3, "the rest": 18}}, "ground_state": {"method": "r²SCAN", "program": "our DFT code", "energy_above_hull_meV_per_atom": 48, "magnetic_order": "none"}, "notes_on_the_results": {"notes": ["Part of Zr 4d lies far down, among the s bands, which pull its lower mark down to −9.2 eV, and can pull its centre too, which comes out at −2.74 eV, so neither is given as a value.", "Part of Ge 4p lies far down, among the s bands, which pull its lower mark down to −12.8 eV, and can pull its centre too, which comes out at −6.37 eV, so neither is given as a value."]}, "run_times": {"this_property": ["Our DFT code, r²SCAN single point with density of states (18 atoms, 147 k-points, 1,125-point k-mesh for the density of states): 2.8 min on 16 vCPUs (Intel Xeon)."]}}